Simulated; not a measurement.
{"formula": "FeTiO3", "space_group": "R-3", "property": "cell", "units": {"volume": "Å³ per atom", "a": "Å", "c": "Å"}, "notes": ["The measured volume is a single paper's, mostly at room temperature, and other papers' can differ from it by 1 or 2%.", "A calculated cell leaves out zero-point and thermal expansion, unless its method names them.", "The starting structure is a measured one from the Crystallography Open Database, with 10 atoms in the primitive cell.", "The ground states with a U are in PBE+U (U = 3.5 eV on Fe) and r²SCAN+U (U = 2.5 eV on Fe and 1.4 eV on Ti).", "Each ground state has the lowest of a few collinear magnetic orders, which needn't be the real crystal's.", "A method without structure_from relaxed the crystal itself. Its time sums all of its runs on this crystal, with any search of magnetic orders. A method with structure_from starts from that ground state, whose runs its time leaves out, and so does one with relaxed_again_from, which then relaxes the crystal by its own method. Runs on elements and free atoms, which many crystals share, are mostly left out too. Machines differ, so like runs' times can differ severalfold. K-points are counted before symmetry."], "notes_on_several_methods": [{"methods": ["LDA", "AM05", "BLYP", "PBE", "PBEsol", "revPBE", "RPBE", "BEEF-vdW", "optB86b-vdW", "optB88-vdW", "PBE+D3", "rev-vdW-DF2", "revPBE+D3", "rVV10", "vdW-DF-cx", "vdW-DF2", "vdW-DF3-opt2", "revTPSS", "r²SCAN in our DFT code", "r²SCAN in ABINIT 10.8.3", "r²SCAN+D3", "r²SCAN+D4", "r²SCAN+rVV10"], "note": "The ground state's runs didn't search the filling of the open d or f shell, so a state of lower energy, perhaps with a gap, may have been missed."}], "calculated": {"learned potentials": [{"method": "PET-OMATPES (a learned potential that was trained on r²SCAN), at its own relaxed structure and not DFT's", "program": "UPET 0.3.1; MACE 0.3.16; ASE 3.30", "calculation": "a look by learned potentials", "values": {"volume": 10.27}, "vCPU_hours": 1.2, "longest_run": "The learned potentials MACE-MPA-0, PET-MAD, PET-OMat and PET-OMATPES, relaxation in each (70 atoms): 1.7 min on 4 vCPUs (Intel Xeon)"}], "the local density approximation": [{"method": "LDA", "program": "our DFT code", "values": {"volume": 9.75, "a": 4.966, "c": 13.698}, "magnetic_order": "ferromagnetic", "vCPU_hours": 1.7, "longest_run": "Our DFT code, LDA relaxation (40 atoms, 121 k-points, spin-polarised, 5 steps): 2.1 min on 16 vCPUs (AMD EPYC)"}], "GGAs": [{"method": "AM05", "program": "VASP 6.6.1", "values": {"volume": 10.11, "a": 5.02, "c": 13.898}, "magnetic_order": "ferromagnetic"}, {"method": "BLYP", "program": "our DFT code", "values": {"volume": 10.84, "a": 5.128, "c": 14.277}, "magnetic_order": "ferromagnetic, undecided", "vCPU_hours": 1.4, "longest_run": "Our DFT code, BLYP relaxation (20 atoms, 192 k-points, spin-polarised, 11 steps): 1.8 min on 16 vCPUs (AMD EPYC)"}, {"method": "PBE", "program": "VASP 6.6.1", "values": {"volume": 10.49, "a": 5.08, "c": 14.081}, "magnetic_order": "ferromagnetic"}, {"method": "PBE", "program": "our DFT code", "values": {"volume": 10.49, "a": 5.081, "c": 14.077}, "magnetic_order": "ferromagnetic", "vCPU_hours": 4.9, "longest_run": "Our DFT code, PBE single point (40 atoms, 256 k-points, spin-polarised): 4.4 min on 16 vCPUs (Intel Xeon)"}, {"method": "PBEsol", "program": "our DFT code", "values": {"volume": 10.08, "a": 5.02, "c": 13.86}, "magnetic_order": "ferromagnetic", "vCPU_hours": 2.5, "longest_run": "Our DFT code, PBEsol relaxation (40 atoms, 121 k-points, spin-polarised, 6 steps): 2.4 min on 16 vCPUs (Intel Xeon)"}, {"method": "PBEsol", "program": "VASP 6.6.1", "values": {"volume": 10.09, "a": 5.02, "c": 13.87}, "magnetic_order": "ferromagnetic"}, {"method": "revPBE", "program": "our DFT code", "values": {"volume": 10.78, "a": 5.109, "c": 14.31}, "magnetic_order": "ferromagnetic", "vCPU_hours": 3.2, "longest_run": "Our DFT code, revPBE relaxation (20 atoms, 192 k-points, spin-polarised, 8 steps): 1.9 min on 16 vCPUs (AMD EPYC)"}, {"method": "RPBE", "program": "our DFT code", "values": {"volume": 10.89, "a": 5.122, "c": 14.374}, "magnetic_order": "ferromagnetic", "vCPU_hours": 4.8, "longest_run": "Our DFT code, RPBE relaxation (20 atoms, 432 k-points, spin-polarised, 7 steps): 4.1 min on 16 vCPUs (AMD EPYC)"}, {"method": "PBEsol, at 300 K with vibrations, on the crystal relaxed again in that", "program": "Our DFT code; the learned potential PET-OMat", "relaxed_again_from": "r²SCAN+U", "calculation": "quasi-harmonic phonons", "magnetic_order_of_its_ground_state": "antiferromagnetic", "notes": ["Learned potentials only chose its wavevectors and screened its stability."], "values": {"volume": 10.24}, "details": {"volume": "and 10.12 without them"}, "vCPU_hours": 73, "longest_run": "Our DFT code, PBEsol relaxation (20 atoms, 192 k-points, spin-polarised, 14 steps): 6.7 min on 16 vCPUs (AMD EPYC)"}], "GGAs with dispersion forces": [{"method": "BEEF-vdW", "program": "VASP 6.6.1", "values": {"volume": 10.72, "a": 5.101, "c": 14.274}, "magnetic_order": "ferromagnetic"}, {"method": "optB86b-vdW", "program": "VASP 6.6.1", "values": {"volume": 10.27, "a": 5.052, "c": 13.943}, "magnetic_order": "ferromagnetic"}, {"method": "optB88-vdW", "program": "VASP 6.6.1", "values": {"volume": 10.39, "a": 5.069, "c": 13.999}, "magnetic_order": "ferromagnetic"}, {"method": "PBE+D3", "program": "our DFT code", "values": {"volume": 10.29, "a": 5.054, "c": 13.954}, "magnetic_order": "ferromagnetic", "vCPU_hours": 5.2, "longest_run": "Our DFT code, PBE+D3 relaxation (40 atoms, 121 k-points, spin-polarised, 8 steps): 5.1 min on 16 vCPUs (Intel Xeon)"}, {"method": "rev-vdW-DF2", "program": "VASP 6.6.1", "values": {"volume": 10.3, "a": 5.055, "c": 13.959}, "magnetic_order": "ferromagnetic"}, {"method": "revPBE+D3", "program": "our DFT code", "values": {"volume": 10.31, "a": 5.061, "c": 13.942}, "magnetic_order": "ferromagnetic", "vCPU_hours": 2.9, "longest_run": "Our DFT code, revPBE+D3 relaxation (40 atoms, 121 k-points, spin-polarised, 9 steps): 3.3 min on 16 vCPUs (AMD EPYC)"}, {"method": "rVV10", "program": "VASP 6.6.1", "values": {"volume": 10.61, "a": 5.106, "c": 14.095}, "magnetic_order": "ferromagnetic, undecided"}, {"method": "vdW-DF-cx", "program": "VASP 6.6.1", "values": {"volume": 10.17, "a": 5.037, "c": 13.888}, "magnetic_order": "ferromagnetic"}, {"method": "vdW-DF2", "program": "VASP 6.6.1", "values": {"volume": 11.14, "a": 5.166, "c": 14.453}, "magnetic_order": "ferromagnetic"}, {"method": "vdW-DF3-opt2", "program": "VASP 6.6.1", "values": {"volume": 10.25, "a": 5.048, "c": 13.935}, "magnetic_order": "ferromagnetic"}], "meta-GGAs": [{"method": "LAK", "program": "VASP 6.6.1", "values": {"volume": 10.54, "a": 5.134, "c": 13.846}, "magnetic_order": "ferromagnetic"}, {"method": "MS2", "program": "VASP 6.6.1", "values": {"volume": 9.51, "a": 5.011, "c": 13.114}, "magnetic_order": "none"}, {"method": "revTPSS", "program": "VASP 6.6.1", "values": {"volume": 10.3, "a": 5.08, "c": 13.83}, "magnetic_order": "ferromagnetic"}, {"method": "r²SCAN", "program": "our DFT code", "values": {"volume": 10.26, "a": 5.084, "c": 13.755}, "magnetic_order": "ferromagnetic", "vCPU_hours": 2.9, "longest_run": "Our DFT code, r²SCAN relaxation (10 atoms, 432 k-points, spin-polarised, 8 steps): 2.2 min on 16 vCPUs (AMD EPYC)"}, {"method": "r²SCAN", "program": "VASP 6.6.1", "values": {"volume": 10.26, "a": 5.084, "c": 13.747}, "magnetic_order": "ferromagnetic"}, {"method": "r²SCAN", "program": "ABINIT 10.8.3", "values": {"volume": 10.28, "a": 5.087, "c": 13.762}, "magnetic_order": "ferromagnetic"}, {"method": "r²SCAN+D3", "program": "our DFT code", "values": {"volume": 10.18, "a": 5.072, "c": 13.704}, "magnetic_order": "ferromagnetic", "vCPU_hours": 3.0, "longest_run": "Our DFT code, r²SCAN+D3 relaxation (10 atoms, 432 k-points, spin-polarised, 8 steps): 1.8 min on 16 vCPUs (AMD EPYC)"}, {"method": "r²SCAN+D4", "program": "our DFT code", "values": {"volume": 10.24, "a": 5.084, "c": 13.729}, "magnetic_order": "ferromagnetic", "vCPU_hours": 4.1, "longest_run": "Our DFT code, r²SCAN+D4 relaxation (10 atoms, 432 k-points, spin-polarised, 14 steps): 4.2 min on 16 vCPUs (AMD EPYC)"}, {"method": "r²SCAN+rVV10", "program": "our DFT code", "values": {"volume": 10.18, "a": 5.074, "c": 13.7}, "magnetic_order": "ferromagnetic", "vCPU_hours": 4.5, "longest_run": "Our DFT code, r²SCAN+rVV10 relaxation (40 atoms, 64 k-points, spin-polarised, 6 steps): 3.5 min on 16 vCPUs (AMD EPYC)"}], "functionals with a Hubbard U": [{"method": "PBE+U", "program": "our DFT code", "values": {"volume": 10.9}, "magnetic_order": "antiferromagnetic", "vCPU_hours": 8.3, "longest_run": "Our DFT code, PBE+U relaxation (10 atoms, 98 k-points, spin-polarised, 18 steps): 15 min on 4 vCPUs (Intel Xeon)"}, {"method": "r²SCAN+U", "program": "our DFT code", "values": {"volume": 10.62}, "magnetic_order": "antiferromagnetic", "vCPU_hours": 15, "longest_run": "Our DFT code, r²SCAN+U relaxation (10 atoms, 432 k-points, spin-polarised, 2 steps): 12 min on 16 vCPUs (Intel Xeon)"}, {"method": "r²SCAN+U, at 300 K with vibrations", "program": "Our DFT code; the learned potential PET-OMat", "structure_from": "r²SCAN+U", "calculation": "quasi-harmonic phonons", "magnetic_order_of_its_ground_state": "antiferromagnetic", "notes": ["Learned potentials only chose its wavevectors and screened its stability."], "values": {"volume": 10.74}, "details": {"volume": "and 10.62 without them"}, "vCPU_hours": 188, "longest_run": "Our DFT code, r²SCAN+U single point (40 atoms, 72 k-points, spin-polarised): 8.0 min on 16 vCPUs (Intel Xeon)"}], "hybrid functionals": [{"method": "B3LYP", "program": "our DFT code", "values": {"volume": 10.84}, "magnetic_order": "antiferromagnetic, undecided", "vCPU_hours": 151, "longest_run": "Our DFT code, B3LYP relaxation (20 atoms, 64 k-points, spin-polarised, 17 steps): 2.8 h on 16 vCPUs (AMD EPYC)", "notes_on_the_results": {"notes": ["Its relaxed structure has space group P-1."]}}, {"method": "r²SCANh", "program": "our DFT code", "values": {"volume": 10.41, "a": 5.065, "c": 14.055}, "magnetic_order": "antiferromagnetic", "vCPU_hours": 217, "longest_run": "Our DFT code, r²SCANh relaxation (20 atoms, 64 k-points, spin-polarised, 11 steps): 3.9 h on 16 vCPUs (AMD EPYC)"}]}, "without_a_value": [{"methods": ["r²SCAN0 in our DFT code"], "why": "It gave no result. It was stopped before it finished."}, {"methods": ["SCAN in VASP"], "why": "Our set-up doesn't run it."}, {"methods": ["r²SCAN-L in VASP"], "why": "Our set-up doesn't run it."}, {"methods": ["OFR2 in VASP"], "why": "Our set-up doesn't run it."}, {"methods": ["AFQMC on the volume"], "why": "Our set-up doesn't run it: As it's set up here, AFQMC walks closed shells at one k-point, so it takes only an insulator without moments, and this crystal isn't one."}], "notes_on_the_results": {"notes_on_several_methods": [{"methods": ["PBEsol, at 300 K with vibrations, on the crystal relaxed again in that", "PBE+U", "r²SCAN+U", "r²SCAN+U, at 300 K with vibrations"], "note": "Its relaxed structure has space group P-1, to within 0.1 Å."}]}}